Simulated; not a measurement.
{"formula": "Zr2NiPdCu2In2", "space_group": "P-4m2", "property": "surface energy and work function", "of": {"face": "(0 0 1)", "terminations": ["half a plane of PdCu, with ZrIn at 1.67 Å beneath it as cut", "half a plane of PdCu, with ZrIn at 1.67 Å beneath it as cut"]}, "method": {"name": "r²SCAN on a slab", "program": "dft", "known_error": "In our r²SCAN tests, work functions were 0.2 eV too low on average and up to 0.7 (37 faces of 16 crystals), and five elements' mean surface energies within 21% of measurement; compounds' are untested."}, "notes": ["The slab has no spin, so any moment that Ni would take up at the face is left out.", "The surface stress is rough: in our test on one face of a metal, it went from 0.8 to 1.9 N/m with the mesh and the thickness.", "The cut leaves half of one plane on each side, and a face that ends in a whole plane can have very different values.", "The cut breaks 14.7 Pd–Cu (3.19 to 3.23 Å), 9.8 Cu–In (2.80 Å), 9.8 Pd–In (2.80 Å), 9.8 Zr–Cu (2.82 Å), 9.8 Zr–In (3.33 Å), 9.8 Zr–Pd (2.82 Å) and 4.9 Ni–Cu (3.23 Å) bonds per nm², for the two new faces together.", "The slab's two sides end in the same planes, but their atoms may lie differently, so its energy and stress are their means, and any pair of numbers has one for each.", "The slab is bare and stoichiometric. A learned potential (PET-OMat) chose its cut and starting positions, from which r²SCAN relaxed it, with its middle held. A reconstruction may have been missed, and no other thickness was tried."], "values": {"mean_surface_energy_J_per_m2": 1.8, "work_function_eV": [4.29, 4.24], "mean_tensile_surface_stress_averaged_over_directions_N_per_m": 2.0, "outer_atoms_move_out_from_slab_middle_A": [{"Pd": -0.2, "Cu": -0.27}, {"Pd": -0.12, "Cu": -0.22}]}, "structure": {"cell": {"a": 4.518, "c": 6.45}, "sites": [["Zr", "2g", 0, 0.5, 0.2393], ["Ni", "1a", 0, 0, 0], ["Pd", "1c", 0.5, 0.5, 0.5], ["Cu", "1b", 0.5, 0.5, 0], ["Cu", "1d", 0, 0, 0.5], ["In", "2g", 0, 0.5, 0.7555]], "relaxed_in": "r²SCAN", "starting_structure": "a calculated one from the Open Quantum Materials Database", "slab": {"atoms": 32, "thickness_A": 12.9, "surface_cell": {"a": 4.52, "b": 9.04, "gamma": 90.0}}}, "ground_state": {"method": "r²SCAN", "program": "dft", "energy_above_hull_meV_per_atom": 4, "magnetic_order": "none"}, "notes_on_the_results": {"notes": ["Another cut of this face gives 1.77 J/m², as the mean of its two sides.", "Another cut of this face gives 1.83 J/m²."]}, "run_times": {"this_property": ["The learned potential PET-OMat, first guess at the structure, which DFT may not use (8 atoms): 6 s on 4 vCPUs (Intel Xeon).", "The learned potential PET-OMat, screening and relaxations of candidate slabs, 4 runs (at most 112 atoms): from 16 s (1 face) to 3.0 min (13 faces) on 16 vCPUs, summing to 4.1 min.", "r²SCAN relaxation in a fixed cell, 6 runs (cell with vacuum): from 38 s (16 atoms, 64 k-points, 3 steps) to 90 s (24 atoms, 40 k-points, 5 steps) on 16 vCPUs (Intel Xeon), summing to 6.5 min.", "r²SCAN single point, 8 runs: from 13 s (16 atoms, 891 k-points) to 68 s (24 atoms, 108 k-points, cell with vacuum) on 16 vCPUs, summing to 6.1 min.", "r²SCAN single point, 3 runs (8 atoms): from 62 s (1,584 k-points) to 2.5 min (1,512 k-points) on 4 vCPUs (Intel Xeon), summing to 5.2 min.", "Together these used 4.8 vCPU-hours.", "These runs were for 6 cuts of its faces together."]}}